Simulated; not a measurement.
{"formula": "Mg2NbN3", "space_group": "C2/c", "property": "point defect", "of": {"defect": "N vacancy", "site": ["N", "8f", 0.1563, 0.4303, 0.0736]}, "method": {"name": "HSE06 supercell at one k-point, with the atoms held where r²SCAN left them after a search in PBEsol, and corrected for its size", "program": "VASP 6.6.1, with our DFT code for the band gap and the permittivities, and pydefect 0.10.1 for the correction", "known_error": "Seven anion vacancies' levels were 0.5 eV from measured ones on average."}, "notes": ["The remaining notes are on the crystal's structure and ground state.", "The gap in r²SCAN is typically 20 to 30% too narrow, by our tests."], "caution": "Some of these results are doubtful; see the notes after them.", "values": {"host_band_gap_eV": 2.31, "stable_charges": [3, 2, 1, 0], "further_charges_may_be_stable": true, "transition_levels": [{"charges": "+3/+2", "above_valence_band_eV": 0.4, "below_conduction_band_eV": 1.9}, {"charges": "+2/+1", "above_valence_band_eV": 0.9, "below_conduction_band_eV": 1.41}, {"charges": "+1/0", "above_valence_band_eV": null, "below_conduction_band_eV": null}]}, "structure": {"cell": {"a": 9.485, "b": 6.153, "c": 5.7, "beta": 117.83}, "sites": [["Mg", "8f", 0.1649, 0.0806, 0.0772], ["Nb", "4e", 0, 0.4106, 0.25], ["N", "4e", 0, 0.0995, 0.25], ["N", "8f", 0.1563, 0.4303, 0.0736]], "relaxed_in": "r²SCAN", "starting_structure": "a calculated one from the Materials Project"}, "ground_state": {"method": "r²SCAN", "program": "our DFT code", "energy_above_hull_meV_per_atom": 0, "magnetic_order": "none"}, "notes_on_the_results": {"notes": ["Charges from +3 to +1 were calculated, in a supercell of 72 atoms whose images lie 9.5 Å apart. There, at one mean-value k-point, away from Γ, VASP relaxed seven defect structures with PBEsol, and then, with r²SCAN, the best at each charge that the defect held. A relaxation stops, often at its first step in the second functional, once it is predicted to gain under 4 meV more in the first or 8 meV in the second, and that gain is counted. One that runs out of steps may have up to 50 meV left. The size correction (after Kumagai and Oba) uses a static permittivity of 11 to 76 by axis. Of two sites it is on the one that is lowest at a charge of +3, by 0.12 eV in PBEsol. Its other charges were started only there, and on another site its levels may differ.", "VASP then ran HSE06 on three of the defect's structures and on the perfect cell, with the atoms held. Those are the states that were stable in r²SCAN or might become so, and the hybrid hasn't tested any other charge. The valence-band top is the perfect cell's highest level, moved by r²SCAN's step from its k-point to the true top, and the gap of 2.3 eV is HSE06's by our DFT code.", "As the Fermi level rises through the gap, the defect's charge goes from +3 to +2, then +1, then 0. (+3/+2) lies 0.40 eV above the valence-band top and 1.90 eV below the conduction-band bottom. (+2/+1) lies 0.90 eV above the valence-band top and 1.41 eV below the conduction-band bottom. (+1/0) isn't settled: at a charge of 0, its electron might trap itself in so polar a crystal, and no distortion that would trap it was calculated. It isn't known whether the defect can turn negative.", "Counting from the valence-band top, the study from r²SCAN's energies, in the same gap, has (+3/+2) at 0.35 eV; (+2/+1) at 0.93 eV; (+1/0) not settled.", "At a charge of +3, its 2 nearest Nb (at first 2.00 to 2.15 Å away) move about 0.2 Å outwards, and its 3 nearest Mg (at first 2.13 to 2.23 Å away) move about 0.25 Å outwards. At a charge of +2, with one unpaired electron and 51% of the atoms' spin on one Nb, its 2 nearest Nb (at first 2.00 to 2.15 Å away) move about 0.15 Å outwards, and its 3 nearest Mg (at first 2.13 to 2.23 Å away) move about 0.15 Å outwards. At a charge of +1, its 2 nearest Nb (at first 2.00 to 2.15 Å away) move about 0.05 Å outwards, and its 3 nearest Mg (at first 2.13 to 2.23 Å away) move about 0.05 Å outwards."]}, "run_times": {"this_property": ["Our DFT code, r²SCAN single point (12 atoms, 60 k-points): 6 s on 4 vCPUs (Intel Xeon 6975P-C).", "Our DFT code, HSE06 single point with band energies (12 atoms, 60 k-points, bands at 5 k-points): 46 s on 16 vCPUs (AMD EPYC).", "Our DFT code, r²SCAN single point with band energies (12 atoms, 5×5×5 k-mesh, bands at 4 k-points): 9 s on 4 vCPUs (AMD EPYC).", "Our DFT code, r²SCAN DFPT Γ-point phonons, permittivity and Born charges with their ground state (12 atoms, 105 k-points, further k-points of its own for the field's response): 44 s on 16 vCPUs (Intel Xeon).", "pydefect, finite-size charge corrections, 13 runs: 2 to 4 s each on 4 vCPUs, summing to 40 s.", "Its runs, timed or not, include those on the perfect crystal, and the semilocal search for the defect's structures."]}}